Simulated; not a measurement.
{"formula": "W3Mo3Al2", "space_group": "R32", "property": "electric field gradients and quadrupole couplings", "method": {"name": "r²SCAN", "program": "dft", "known_error": "In our tests on 74 crystals, 83 quadrupole couplings of various elements lay typically 10% from the measured ones, and within 25% four times in five, though small ones can be far off."}, "notes": ["The gradients are for atoms at rest. Vzz is the tensor's principal value of largest size. A coupling is the size of eQVzz/h, for the isotope's tabulated quadrupole moment Q (Stone, IAEA, INDC(NDS)-0833, 2021).", "Spin–orbit coupling is left out, which can move the gradients at and beside W. In our tests it moved some heavy elements' by next to nothing, and Bi's in Bi₂Se₃ by over half.", "We haven't compared a gradient at W with measurement, so the known error doesn't cover it."], "caution": "Some of these results are doubtful; see the notes after them.", "values": {"sites": {"W": {"Vzz_1e21_V_per_m2": 14.5, "asymmetry": 0.02}, "Mo": {"Vzz_1e21_V_per_m2": 6.93, "asymmetry": 0.01, "isotope": "95Mo", "quadrupole_coupling_size_MHz": 3.69, "highest_NQR_line_MHz": 1.11}, "Al": {"Vzz_1e21_V_per_m2": -0.01}}}, "structure": {"cell": {"a": 7.014, "c": 8.587}, "sites": [["W", "9d", 0.2483, 0, 0], ["Mo", "9e", 0.7485, 0, 0.5], ["Al", "6c", 0, 0, 0.2518]], "relaxed_in": "r²SCAN", "starting_structure": "a calculated one from the Open Quantum Materials Database"}, "ground_state": {"method": "r²SCAN", "program": "dft", "energy_above_hull_meV_per_atom": 14, "magnetic_order": "none"}, "notes_on_the_results": {"notes": ["By Löwdin's projections, Al's p orbital along the axis of Vzz holds 0.84 electrons, and the two across it 0.84 each on average. These counts move charge from anions to cations, so they compare only between sites with like neighbours, and to about 0.03 electron. In our tests an imbalance of under 0.2 electron followed the gradient poorly.", "At W and Mo, a coarser mesh of k-points may change the gradient by up to a quarter, or by 0.04 × 10²¹ V/m² where it is small.", "At Al the asymmetry comes out as 0.00, with Vzz along c, and 27Al's coupling and highest NQR line as 0.021 and 0.006 MHz. Only Vzz is given as a value, and it shows only that the gradient is near zero, since in a metal so small a one may be mostly the k-mesh's noise."]}, "run_times": {"this_property": ["r²SCAN single point with electric field gradients (8 atoms, 3,456 k-points): 20 s on 16 vCPUs (AMD EPYC).", "r²SCAN single point with electric field gradients (8 atoms, 1,458 k-points): 38 s on 4 vCPUs (AMD EPYC).", "r²SCAN single point (8 atoms, 686 k-points): 29 s on 4 vCPUs (AMD EPYC).", "Together these used 9.8 vCPU-minutes."]}}